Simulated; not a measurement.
{"formula": "Ti8PdSi2Sb4", "space_group": "I-42m", "property": "relaxed structure and formation energy", "method": {"name": "r²SCAN", "program": "dft", "known_error": "On compounds other than oxides and halides in our tests, it missed measured formation enthalpies by 0.06 eV per atom and volumes by 1.6% on average. Its competing phases and elements may have used any of our builds. Put on one zero, their energies agreed within 0.13 meV per atom in nine of ten, but about one magnetic run in fifty ended in another state."}, "notes": ["A learned potential took the relaxation's first steps, and DFT finished it. No distortion of lower symmetry was looked for, except any that an order of spins or orbitals brings, so the crystal may be unstable against one.", "The values with spin–orbit coupling rest on a further run, with no atom moved and the spins started along c. All the others leave it out.", "The hull is built from a list of measured and predicted phases of these elements, in the same method. Most of those were relaxed by a learned potential and then loosely by DFT, which in a few left the potential's cell as it was.", "In our tests the cohesive energies of 22 transition metals missed by 0.4 eV per atom on average, and a compound carries its elements' errors in proportion.", "The states at the Fermi level are averaged over about 0.1 eV.", "Our list of phases has no other structure of this formula, so none was compared."], "caution": "Some of these results are doubtful; see the notes after them.", "values": {"formation_energy_eV_per_atom": -0.709, "energy_above_hull_meV_per_atom": 0, "cohesive_energy_eV_per_atom": 4.78, "band_gap_eV": 0.0, "states_at_fermi_level_per_eV_per_atom": 0.79, "unenhanced_sommerfeld_coefficient_mJ_per_K2_per_mol_of_atoms": 1.86, "density_g_per_cm3": 6.46, "volume_Å3_per_atom": 17.7, "magnetic_order": "antiferromagnetic", "kind_of_order_is_decided_in_this_method": false, "net_moment_μB_per_formula_unit": 0.0, "formation_energy_with_spin_orbit_eV_per_atom": -0.707, "band_gap_with_spin_orbit_eV": 0.0, "states_at_fermi_level_with_spin_orbit_per_eV_per_atom": 0.79, "dimensions_of_bonding": 3, "is_polar": false, "nearest_neighbours_Å": {"Si–Si": 2.49, "Ti–Si": 2.58, "Pd–Sb": 2.62}, "neighbours": {"Ti": "2 Si at 2.58 and 2.61 Å, 4 Sb at 2.80 to 3.09 Å and 7 Ti at 2.94 to 3.22 Å", "Pd": "4 Sb at 2.62 Å [tetrahedron, angles 106 to 116°]", "Si": "2 Si at 2.49 Å and 8 Ti (4 at 2.58 and 4 at 2.61 Å)", "Sb": "1 Pd at 2.62 Å and 8 Ti at 2.80 to 3.09 Å"}, "shortest_distances_of_other_pairs_Å": {"Ti–Pd": 3.37, "Sb–Sb": 3.79}, "lowest_mixture_of_other_formulas": [{"formula": "Ti5SiSb2", "space_group": "I4/mcm", "share_of_atoms": 0.4, "formation_energy_eV_per_atom": -0.698, "structure_is_from": "the Materials Project"}, {"formula": "Ti5Si2Sb2", "space_group": "Cmce", "share_of_atoms": 0.3, "formation_energy_eV_per_atom": -0.728, "structure_is_from": "Alexandria"}, {"formula": "Ti3Pd4Sb4", "space_group": "I-42m", "share_of_atoms": 0.183, "formation_energy_eV_per_atom": -0.656, "structure_is_from": "OQMD"}, {"formula": "Ti4SiSb2", "space_group": "I4/mcm", "share_of_atoms": 0.117, "formation_energy_eV_per_atom": -0.686, "structure_is_from": "our own calculations"}], "energy_above_that_mixture_meV_per_atom": -11}, "structure": {"cell": {"a": 10.317, "c": 4.99}, "sites": [["Ti", "16j", 0.079, 0.294, 0.245], ["Pd", "2a", 0, 0, 0], ["Si", "4c", 0, 0.5, 0], ["Sb", "8i", 0.1521, 0.1521, 0.72]], "relaxed_in": "r²SCAN", "before_relaxation": {"source": "a calculated one, made by putting other elements into a structure from the Materials Project or the Crystallography Open Database and relaxing it with the learned potential PET-OMat", "space_group": "I-42m", "cell": {"a": 10.393, "c": 4.958}, "sites": [["Ti", "16j", 0.0788, 0.2945, 0.2439], ["Pd", "2a", 0, 0, 0], ["Si", "4c", 0, 0.5, 0], ["Sb", "8i", 0.153, 0.153, 0.7189]]}}, "notes_on_the_results": {"notes": ["The formation energy is relative to ω-Ti (lower in r²SCAN than its usual form), fcc Pd (ferromagnetic in r²SCAN, unlike the real metal; the moments lower that metal by about 10 meV per Pd atom), diamond Si and rhombohedral Sb.", "The magnetic order is undecided, since the lowest states are too close to rank with confidence. DFT often gives a metal weak moments that the real one lacks, so this one's may not be real."]}, "run_times": {"relaxation_and_ground_state": ["The learned potential PET-MAD, first guess at the structure, which DFT may not use (15 atoms): 10 s on 4 vCPUs (AMD EPYC).", "r²SCAN single point, 3 runs (15 atoms): from 19 s (160 k-points, light settings) to 39 s (160 k-points, spin-polarised, light settings) on 4 vCPUs (AMD EPYC), summing to 87 s.", "r²SCAN single point, 33 runs (spin-polarised): from 15 s to 6.9 min (both of those: 15 atoms, 160 k-points, light settings) on 16 vCPUs (AMD EPYC), summing to 33 min.", "r²SCAN relaxation, 2 runs (15 atoms): 20 s (320 k-points, 4 steps) and 33 s (160 k-points, spin-polarised, 5 steps) on 16 vCPUs (AMD EPYC).", "r²SCAN single point with band energies (30 atoms, 160 k-points, bands at 72 k-points, spin-polarised): 2.1 min on 16 vCPUs (AMD EPYC).", "r²SCAN single point with density of states (30 atoms, 32 k-points, 256-point k-mesh for the density of states, spin-polarised): 42 s on 16 vCPUs (AMD EPYC).", "r²SCAN+SOC single point with density of states (30 atoms, 32 k-points, 256-point k-mesh for the density of states): 2.3 min on 16 vCPUs (AMD EPYC).", "Together these used 11 vCPU-hours."]}}